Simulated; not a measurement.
{"formula": "SrCeAsP", "space_group": "R3m", "property": "spin–orbit splittings at the band edges", "method": {"name": "r²SCAN with spin–orbit coupling", "program": "dft", "known_error": "In our tests on 11 semiconductors with no atom heavier than tellurium, r²SCAN's split-off energies were typically 5% under the measured ones (in Carrier and Wei, arXiv:cond-mat/0403409), while its gaps are usually too narrow, and its spin splittings have had only one test against measurement (Sakano et al., arXiv:1205.3005)."}, "notes": ["The bands, and so the gap, were made self-consistent with spin–orbit coupling, with no atom moved.", "Coordinates of k are in the reciprocal axes of the conventional cell.", "The remaining notes are on the crystal's structure and ground state.", "r²SCAN leaves the 4f electron of trivalent Ce at the Fermi level, which can make an insulator a metal. A partly filled 4f shell has several states in r²SCAN, and a calculation can end in one that is up to 0.1 eV per atom above the lowest."], "caution": "The crystal's structure or ground state is in some doubt; see the notes after the results.", "values": {"r²SCAN_gap_without_the_coupling_eV": 0.77, "r²SCAN_gap_with_the_coupling_eV": 0.7, "valence_top_at": "Γ", "conduction_bottom_at": "zone-boundary point k = (0, 0, 1.5)", "valence_spin_splitting_meV": 0, "valence_spin_splitting_coefficient_α_eV_Å": "under 0.05", "conduction_spin_splitting_meV": 0, "conduction_spin_splitting_coefficient_α_eV_Å": "under 0.05"}, "structure": {"cell": {"a": 4.253, "c": 20.973}, "sites": [["Sr", "3a", 0, 0, 0], ["Ce", "3a", 0, 0, 0.4961], ["As", "3a", 0, 0, 0.2387], ["P", "3a", 0, 0, 0.759]], "relaxed_in": "r²SCAN+rVV10", "starting_structure": "a calculated one from the Alexandria database"}, "ground_state": {"method": "r²SCAN+rVV10", "program": "dft", "energy_above_hull_meV_per_atom": 7, "magnetic_order": "none"}, "notes_on_the_results": {"notes": ["Without the coupling, the valence edge at Γ has three levels within 149 meV. With it, the second pair of levels there lies 15 meV lower than the first, and the third 155 meV lower. The closest fit to one threefold level has a split-off energy of 23 meV. That doesn't count as a value, since unrelated levels can fit so small an energy by chance.", "Without the coupling, the conduction edge isn't a threefold level that lies clear of the other bands, so it gets no split-off energy.", "Spins at the valence edge: the band's two branches lie within 1 meV of each other. Near Γ they have no splitting that is linear in k, or one with a coefficient under 0.05 eV Å.", "Spins at the conduction edge: the band's two branches lie within 1 meV of each other. Near the zone-boundary point k = (0, 0, 1.5) they have no splitting that is linear in k, or one with a coefficient under 0.05 eV Å.", "The remaining notes are on the crystal's structure and ground state.", "At its size, the gap in r²SCAN+rVV10 is typically 20 to 40% too narrow, by our tests, and can be under half the real one.", "Its Ce comes out tetravalent, with no moment, which is doubtful in a compound without N, O, F or Cl: in our tests Ce was trivalent in all 30 such compounds that had a gap and a measured structure, though most of their formulas ask for that. So the real crystal, if it exists, may have moments on Ce, and then a narrower gap or none, whatever the method's usual error."]}, "run_times": {"this_property": ["r²SCAN single point, 2 runs (4 atoms): 10 s (108 k-points) and 16 s (392 k-points) on 4 vCPUs (Intel Xeon).", "r²SCAN single point with band energies, 2 runs (4 atoms, 242 k-points): 8 s (bands at 18 k-points) and 26 s (bands at 150 k-points) on 4 vCPUs (Intel Xeon).", "r²SCAN+SOC single point with band energies (4 atoms, 196 k-points, with a search for the band edges over many further k-points): 11 s on 16 vCPUs (AMD EPYC).", "Together these used 6.9 vCPU-minutes."]}}